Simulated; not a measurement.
{"formula": "Cs3Bi2Br6Cl3", "space_group": "P-3m1", "property": "Bader charges", "method": {"name": "r²SCAN+rVV10, with Bader's analysis of the density", "program": "our DFT code", "known_error": "In our tests on over 100 crystals, our DFT code's and VASP's mean charges of an element differed by 0.01 e in the median, and by about 0.3 e at most, in perchlorates, where our DFT code's match a calculation with all the electrons."}, "notes": ["A Bader charge is not an oxidation state: in a salt it's usually smaller, and in an alloy it also counts how the atoms share the space.", "Our own script averages the atoms' charges, and gives any maximum of the density on a bond between two like atoms of a non-metal or metalloid to those atoms.", "The values leave out spin–orbit coupling.", "The remaining notes are on the crystal's structure and ground state.", "Without spin–orbit coupling, the gap in r²SCAN+rVV10 of a compound of Pb, Bi or Po can be far wider than the real one, as it is in PbTe and Bi₂Te₃.", "With spin–orbit coupling a gap in r²SCAN+rVV10 is usually too narrow, so it needn't be nearer the real one than the gap without."], "structure": {"cell": {"a": 7.783, "c": 9.575}, "sites": [["Cs", "1a", 0, 0, 0], ["Cs", "2d", "1/3", "2/3", 0.3312], ["Bi", "2d", "1/3", "2/3", 0.8184], ["Br", "6i", 0.1632, 0.8368, 0.664], ["Cl", "3e", 0.5, 0, 0]], "relaxed_in": "r²SCAN+rVV10", "starting_structure": "a calculated one, made by putting other elements into a structure from the Materials Project or the Crystallography Open Database and relaxing it with the learned potential PET-OMat"}, "values": {"mean_charges_e": {"Cs": 0.88, "Bi": 1.56, "Br": -0.6, "Cl": -0.73}, "mean_basin_volumes_Å3": {"Cs": 40.1, "Bi": 21.0, "Br": 39.6, "Cl": 34.1}}, "ground_state": {"method": "r²SCAN+rVV10", "program": "our DFT code", "energy_above_hull_meV_per_atom": 0, "magnetic_order": "none"}, "run_times": {"this_property": ["Our DFT code, r²SCAN+rVV10 single point with Bader charges (14 atoms, 100 k-points): 33 s on 4 vCPUs (Intel Xeon)."]}}